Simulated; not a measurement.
{"material": "amorphous Sn₃₈In₃₆Hf₂₆ oxide", "family": "amorphous oxide semiconductors", "design": {"base": "In", "second": "Hf", "second_percent": 26, "third": "Sn", "third_percent": 38, "fourth": null, "fourth_percent": 0}, "nominal_atomic_percent": {"Hf": 9.22, "In": 12.77, "O": 64.54, "Sn": 13.48}, "method": "One cell of this glass, which learned potentials quenched from the melt and DFT then relaxed. One cell's values scatter about the glass's. Springs kept the hot anions from pairing. So fast a quench leaves more disorder than a real glass has, and the composition may really crystallise or unmix. VASP then calculated the cells in r²SCAN+rVV10 at one k-point, without spin. A cell counts as relaxed if no force is over 0.15 eV/Å. A learned potential proposes how the ions follow a strain or a field, and directions in which it slides are pinned. That can leave one cell's modulus a fifth too high. The moduli are Voigt's averages, an upper bound. Neighbours are counted within 1.32 times the cation's usual distance to its three nearest anions, and their means are over the cations. The mean bond length averages each kind of bond's median. The formation energy is from the elements' crystals and molecules, whose runs had their own cutoff and k-meshes, with no correction. The electrons' responses are plain r²SCAN's. ε∞ is from our DFT code, by perturbation theory on a 3×3×3 mesh, with the cells as VASP had relaxed them. The ions' part of κ is VASP's, with Born charges from a finite field at one k-point. The spectrum is VASP's, of independent electrons on a 3×3×3 mesh, with the empty bands raised by HSE06's shift. Tauc's line is fitted where α is 30,000 to 200,000 per cm, and no gap is given where it ends well below the cells' lowest transitions. The index is at 633 nm, from our DFT code's ε∞, with that spectrum's dispersion.", "check_against_measurements": {"summary": "Against measurements on dense films and bulk glasses of oxides and oxynitrides, this method's mean error, and its root-mean-square error in a change, were: density 1% low and 5% (45 cases); Young's modulus 18% low and 21% (29 cases); index 1% high and 3% (34 cases); dielectric constant κ 3% low and 37% (76 cases); Tauc gap 13% low and 23% (31 cases, and 1 with no value). Over amorphous materials of all sorts, they were 1% high and 2% for 50 bond lengths, and 1% high and 13% for 53 coordination numbers. No formation energy or thermal conductivity was compared. Those cases had ε∞ from VASP's finite field at one k-point, so the index and κ with our DFT code's ε∞ haven't been compared with measurements.", "properties": {"density": {"bar": "met", "least_change_taken_as_resolved": "12%"}, "Young's modulus": {"bar": "missed, with an error in a change of 21% (23% among films), against a bar of 11% and 64% for predicting no change", "least_change_taken_as_resolved": "26%"}, "refractive index": {"bar": "missed, with an error in a change of 4.1% among films, against a bar of 3.5% and 19% for predicting no change", "least_change_taken_as_resolved": "7%"}, "dielectric constant κ": {"bar": "missed, with an error in a change of 37% (45% among films), against a bar of 15% and 90% for predicting no change", "least_change_taken_as_resolved": "57%"}, "mean bond length": {"bar": "missed, with an error in a change of 2.7% among films, against a bar of 2% and 22% for predicting no change", "least_change_taken_as_resolved": "4%"}, "mean coordination number": {"bar": "missed, with an error in a change of 13% (15% among films), against a bar of 10% and 69% for predicting no change", "least_change_taken_as_resolved": "17%"}}}, "atoms_in_the_cell": {"Hf": 9, "In": 12, "O": 62, "Sn": 13}, "density_g_per_cm3": 7.598, "mean_coordination": 5.912, "mean_bond_length_angstrom": 2.113, "formation_energy_ev_per_atom": -2.313, "static_dielectric_constant": 18.064, "refractive_index": 2.134, "electronic_dielectric_constant": 4.383, "hse06_gap_between_levels_at_gamma_ev": 3.194, "failures": ["It gave no elastic constants. They came out unstable, which this method's noise can cause."], "structure_from_the_learned_potential": {"cubic_cell_side_angstrom": 10.651, "positions_angstrom": {"Hf": [[8.059, 1.858, 9.484], [8.888, 0.808, 6.263], [1.352, 4.359, 2.799], [9.123, 8.028, 5.552], [2.766, 1.512, 1.555], [1.006, 9.825, 0.152], [1.437, 6.575, 0.308], [9.347, 6.248, 2.814], [6.143, 2.449, 6.841]], "In": [[9.415, 6.901, 8.92], [1.517, 5.797, 7.909], [7.187, 0.025, 3.436], [7.124, 9.343, 8.015], [3.829, 8.547, 2.218], [4.289, 2.038, 4.24], [6.058, 6.852, 3.655], [0.065, 10.319, 3.506], [9.527, 4.378, 5.669], [1.621, 7.132, 4.561], [0.754, 9.46, 7.011], [3.905, 8.021, 8.163]], "O": [[10.491, 7.979, 10.57], [1.563, 1.521, 7.543], [6.558, 2.977, 8.857], [5.672, 7.044, 8.624], [7.658, 4.217, 6.66], [7.216, 0.822, 7.416], [3.054, 8.627, 4.182], [4.167, 2.785, 0.473], [6.995, 0.124, 9.719], [10.204, 6.302, 4.853], [5.516, 3.573, 5.064], [7.874, 2.399, 0.749], [7.767, 5.59, 9.187], [5.541, 6.237, 5.602], [2.433, 3.938, 8.881], [0.079, 7.378, 7.323], [4.232, 10.61, 1.594], [2.451, 5.037, 1.131], [7.732, 2.108, 5.216], [10.052, 2.595, 10.152], [2.595, 6.924, 9.338], [7.985, 7.309, 7.045], [9.76, 8.579, 2.592], [8.015, 6.853, 1.302], [10.046, 4.445, 1.953], [5.607, 9.094, 3.771], [1.521, 9.72, 8.867], [7.975, 7.229, 4.104], [0.421, 4.158, 7.06], [9.783, 10.543, 0.235], [0.233, 5.516, 9.611], [2.956, 9.747, 6.83], [0.399, 8.799, 5.03], [7.882, 8.275, 9.738], [9.253, 1.129, 2.956], [9.236, 9.637, 7.241], [0.401, 3.39, 4.444], [2.904, 6.599, 6.554], [7.193, 9.848, 1.572], [6.054, 1.724, 2.995], [0.768, 6.415, 2.516], [2.229, 8.335, 0.921], [3.332, 3.257, 2.795], [5.161, 5.145, 10.501], [6.164, 4.737, 2.565], [8.399, 9.9, 4.895], [9.49, 2.014, 7.818], [1.061, 2.56, 1.798], [5.362, 8.103, 0.61], [4.36, 6.525, 2.56], [2.494, 1.028, 4.142], [8.458, 4.611, 3.888], [2.548, 5.312, 4.258], [4.359, 9.813, 9.328], [5.194, 0.798, 5.621], [4.44, 1.854, 8.122], [1.44, 10.615, 1.974], [5.474, 8.851, 6.845], [2.202, 0.991, 10.322], [3.166, 3.157, 5.872], [5.001, 4.46, 7.499], [0.144, 0.666, 5.502]], "Sn": [[7.025, 3.323, 3.676], [0.613, 2.958, 8.68], [3.053, 0.462, 8.498], [6.555, 6.665, 10.438], [9.712, 2.446, 1.494], [3.948, 4.997, 5.717], [6.666, 5.791, 7.37], [5.629, 10.073, 0.276], [4.444, 3.552, 9.287], [1.505, 2.144, 5.544], [4.412, 9.607, 5.357], [4.382, 4.629, 1.637], [8.793, 8.88, 0.857]]}}, "structure_relaxed_by_dft": {"cubic_cell_side_angstrom": 10.645, "positions_angstrom": {"Hf": [[8.067, 1.857, 9.506], [8.887, 0.799, 6.272], [1.367, 4.37, 2.808], [9.131, 8.019, 5.569], [2.759, 1.519, 1.54], [0.981, 9.825, 0.14], [1.431, 6.568, 0.3], [9.347, 6.273, 2.804], [6.138, 2.444, 6.84]], "In": [[9.405, 6.901, 8.911], [1.523, 5.776, 7.893], [7.184, 0.018, 3.447], [7.105, 9.346, 8.019], [3.808, 8.53, 2.211], [4.288, 2.037, 4.234], [6.068, 6.848, 3.647], [0.072, 10.316, 3.505], [9.516, 4.374, 5.656], [1.63, 7.134, 4.572], [0.766, 9.45, 7.012], [3.899, 8.016, 8.167]], "O": [[10.469, 7.966, 10.563], [1.566, 1.515, 7.539], [6.547, 2.962, 8.866], [5.655, 7.024, 8.625], [7.662, 4.209, 6.667], [7.212, 0.818, 7.422], [3.048, 8.629, 4.178], [4.158, 2.772, 0.466], [6.98, 0.139, 9.732], [10.208, 6.298, 4.843], [5.526, 3.565, 5.057], [7.865, 2.424, 0.771], [7.764, 5.583, 9.198], [5.557, 6.226, 5.593], [2.436, 3.926, 8.882], [0.084, 7.365, 7.3], [4.202, 10.605, 1.598], [2.45, 5.04, 1.129], [7.751, 2.111, 5.215], [10.045, 2.617, 10.168], [2.601, 6.897, 9.328], [7.985, 7.298, 7.057], [9.744, 8.579, 2.581], [7.98, 6.861, 1.323], [10.068, 4.485, 1.938], [5.61, 9.086, 3.771], [1.551, 9.682, 8.865], [7.981, 7.215, 4.127], [0.432, 4.124, 7.039], [9.744, 10.539, 0.164], [0.227, 5.506, 9.59], [2.958, 9.763, 6.811], [0.397, 8.802, 5.028], [7.854, 8.272, 9.734], [9.247, 1.117, 2.938], [9.237, 9.618, 7.248], [0.407, 3.402, 4.434], [2.916, 6.595, 6.546], [7.176, 9.852, 1.579], [6.045, 1.711, 2.994], [0.78, 6.436, 2.524], [2.213, 8.334, 0.898], [3.333, 3.251, 2.789], [5.156, 5.134, 10.5], [6.154, 4.725, 2.564], [8.392, 9.888, 4.913], [9.489, 1.994, 7.851], [1.062, 2.572, 1.812], [5.342, 8.103, 0.604], [4.358, 6.521, 2.56], [2.487, 1.024, 4.143], [8.458, 4.606, 3.862], [2.571, 5.312, 4.248], [4.368, 9.814, 9.318], [5.203, 0.797, 5.613], [4.437, 1.85, 8.104], [1.422, 10.615, 1.953], [5.469, 8.833, 6.837], [2.173, 0.998, 10.299], [3.169, 3.159, 5.859], [5.004, 4.445, 7.49], [0.133, 0.686, 5.498]], "Sn": [[7.026, 3.312, 3.664], [0.619, 2.945, 8.684], [3.058, 0.459, 8.486], [6.543, 6.653, 10.44], [9.705, 2.486, 1.517], [3.966, 4.996, 5.708], [6.665, 5.784, 7.375], [5.613, 10.072, 0.289], [4.455, 3.544, 9.281], [1.503, 2.154, 5.546], [4.412, 9.603, 5.349], [4.378, 4.631, 1.639], [8.766, 8.893, 0.847]]}}, "run_times": ["r²SCAN response to a field in our DFT code, 4 runs (96 to 104 atoms): 34 to 42 s each on one H100."]}